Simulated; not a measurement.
{"formula": "Li4CoPtO6", "space_group": "C2", "property": "effective masses", "method": {"name": "r²SCAN+U without spin–orbit coupling or phonons, as the bare bands' conductivity masses, averaged over each edge's carriers at 300 K", "program": "The DFT code and BoltzTraP2 26.3.1", "known_error": "We have no test on magnets, whose masses depend strongly on the functional and the U."}, "notes": ["A carrier's mass is the harmonic mean over directions.", "The distance to the next band is the least at one k-point, among the states within 0.1 eV of the edge.", "A density-of-states mass is that of one band with both spins which would hold as many carriers.", "Spin–orbit coupling on its heavy atoms can change the masses markedly.", "The moments are held in their order, which a real crystal may have lost at 300 K. Another order, even of nearly the same energy, can halve or double a heavy mass.", "These masses can depend strongly on the U, and with the same U two codes differed by a quarter in one of our tests. Real carriers in such a crystal may hop as small polarons, which are left out.", "Coordinates of k are in the reciprocal axes of the conventional cell.", "The remaining notes are on the crystal's structure and ground state.", "In our tests on oxides, the gap in r²SCAN with a U missed measured ones by 0.5 eV on average, and was about as often too wide as too narrow.", "r²SCAN+U can choose the wrong magnetic order, or give one to a crystal that really has none."], "caution": "Some of these results are doubtful; see the notes after them.", "structure": {"cell": {"a": 5.027, "b": 8.72, "c": 4.995, "beta": 109.59}, "sites": [["Li", "2a", 0, 0, 0], ["Li", "2a", 0, 0.3252, 0], ["Li", "2a", 0, 0.6735, 0], ["Li", "2b", 0, 0.1645, 0.5], ["Co", "2b", 0, 0.8318, 0.5], ["Pt", "2b", 0, 0.4985, 0.5], ["O", "4c", 0.2267, 0.6736, 0.7295], ["O", "4c", 0.2375, 0.8353, 0.275], ["O", "4c", 0.2374, 0.9856, 0.7284]], "relaxed_in": "r²SCAN+U (U = 2.3 eV on Co)", "starting_structure": "a calculated one from the Open Quantum Materials Database"}, "values": {"electron_mass_mₑ": 1.7, "electron_masses_by_direction_mₑ": {"at 7° from [101]": 0.94, "along b": 1.9, "at 6° from [10−1]": 7.3}, "electron_density_of_states_mass_mₑ": 1.5, "effective_density_of_conduction_states_at_300_K_per_cm3": 4.6e+19, "conduction_bottom_at": "zone-boundary point k = (0, 1, 0.5)", "distance_to_the_next_conduction_band_of_its_spin_eV": 0.26, "distance_to_the_conduction_bottom_of_the_other_spin_eV": 0.16, "hole_mass_mₑ": 3.0, "hole_masses_by_direction_mₑ": {"along c": 2.8, "along b": 2.9, "normal to the bc plane": 3.2}, "hole_density_of_states_mass_mₑ": 2.3, "effective_density_of_valence_states_at_300_K_per_cm3": 8.8e+19, "valence_top_at": "zone-boundary point k = (0, 1, 0)", "distance_to_the_next_valence_band_of_its_spin_eV": 0.33, "distance_to_the_valence_top_of_the_other_spin_eV": 0.02}, "ground_state": {"method": "r²SCAN+U", "program": "dft", "energy_above_hull_meV_per_atom": 3, "magnetic_order": "ferromagnetic", "kind_of_order_is_decided_in_this_method": false}, "notes_on_the_results": {"notes": ["The gap of these bands, 1.01 eV, is well under HSE06's, 2.21, but HSE06 can overstate the gaps of such compounds, so either may be the nearer.", "The remaining notes are on the crystal's structure and ground state.", "The magnetic order is undecided, since the lowest states are too close to rank with confidence."]}, "run_times": {"this_property": ["r²SCAN+U single point with band energies, 5 runs (12 atoms, 448 k-points, spin-polarised): from 15 s (bands at 159 k-points) to 77 s (bands at 320 k-points) on 16 vCPUs, summing to 3.4 min.", "BoltzTraP2, band interpolation and Boltzmann transport (12 atoms, 7 bands, 619 irreducible k-points): 18 s on 4 vCPUs (AMD EPYC).", "Together these used 56 vCPU-minutes."]}}